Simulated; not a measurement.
{"formula": "AgMn4Se8", "space_group": "F-43m", "property": "electric field gradients and quadrupole couplings", "method": {"name": "r²SCAN", "program": "dft", "known_error": "In our tests on 74 crystals, none a known magnet or with a U, 83 quadrupole couplings lay typically 10% from the measured ones, but small ones can be far off, and in four salts with nearly degenerate d orbitals Fe's Mössbauer splittings were mostly 1.6 to 3 times too large."}, "notes": ["The gradients are for atoms at rest. Vzz is the tensor's principal value of largest size. A coupling is the size of eQVzz/h, for the isotope's tabulated quadrupole moment Q (Stone, IAEA, INDC(NDS)-0833, 2021). A site's number counts its element's sites in the structure's order.", "The gradients are those of the magnetic state, whose order, uneven filling of the orbitals or slight distortion can give a site a gradient or an asymmetry that the structure's symmetry forbids. Where it makes a site's atoms differ, the largest is given. An NQR line leaves out the hyperfine field of that order, which would split it.", "The remaining notes are on the crystal's structure and ground state.", "Without a U, r²SCAN can turn an insulating sulfide or selenide with moments into a metal, as r²SCAN did GaV₄S₈ in our tests, though most such metals had no gap in HSE06 either.", "r²SCAN can give a metal moments that are too large, or that the real one lacks, and can choose the wrong order."], "caution": "Some of these results are doubtful; see the notes after them.", "structure": {"cell": {"a": 10.523}, "sites": [["Ag", "4a", 0, 0, 0], ["Mn", "16e", 0.3791, 0.3791, 0.3791], ["Se", "16e", 0.1388, 0.1388, 0.1388], ["Se", "16e", 0.6177, 0.6177, 0.6177]], "relaxed_in": "r²SCAN", "starting_structure": "a calculated one from the Alexandria database"}, "values": {"sites": {"Ag": {"Vzz_1e21_V_per_m2": 0.0}, "Mn": {"Vzz_1e21_V_per_m2": -0.7, "asymmetry": 0.0, "Vzz_axis": "along ⟨111⟩", "isotope": "55Mn", "quadrupole_coupling_size_MHz": 5.57, "highest_NQR_line_MHz": 1.67}, "Se1": {"Vzz_1e21_V_per_m2": -0.88, "asymmetry": 0.0}, "Se2": {"Vzz_1e21_V_per_m2": null}}}, "ground_state": {"method": "r²SCAN", "program": "dft", "energy_above_hull_meV_per_atom": 14, "magnetic_order": "ferromagnetic"}, "notes_on_the_results": {"notes": ["In 10²¹ V/m², Vzz comes out as +0.23 (asymmetry 0.00) at Se2. That isn't given as a value, since it changes much with the k-points.", "Among the atoms of Mn, Vzz lies along 4 different directions.", "By Löwdin's projections, Mn's d orbitals hold 5.39 electrons, and dxy + dx²−y² − (dxz + dyz)/2 − dz² is −0.02, with z along the axis of Vzz. These counts move charge from anions to cations, so they compare only between sites with like neighbours, and to about 0.03 electron. A positive imbalance makes Vzz more positive, but uneven p orbitals, which aren't counted, often outweigh it.", "At Se1, a coarser mesh of k-points may change the gradient by up to a quarter, or by 0.04 × 10²¹ V/m² where it is small."]}, "run_times": {"this_property": ["r²SCAN single point with electric field gradients (13 atoms, 9×9×9 k-mesh, spin-polarised): 35 s on 16 vCPUs (AMD EPYC).", "r²SCAN single point with electric field gradients (13 atoms, 7×7×7 k-mesh, spin-polarised): 3.0 min on 4 vCPUs (Intel Xeon).", "r²SCAN single point (13 atoms, 7×7×7 k-mesh, spin-polarised): 2.9 min on 4 vCPUs (Intel Xeon).", "Together these used 33 vCPU-minutes."]}}